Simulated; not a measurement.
{"material": "amorphous Si₇₅C₁₇O₈ at 2.451 g/cm³", "nominal_atomic_percent": {"C": 17.0, "O": 8.0, "Si": 75.0}, "how_its_cells_were_made": "Learned potentials (NEPs) cooled 6 melts of about 100 atoms (starting temperature 3200 to 3700 K) at 6.9 to 31 K/ps, at the stated density. Of several coolings of each, the amorphous one of lowest energy was annealed by the learned potential PET-MAD. The amorphous ones were 6 from the NEP fitted to PBEsol. VASP, in r²SCAN+rVV10 without spin, then relaxed each glass's atoms at 0 K. Springs hindered gas molecules from forming while it was hot, and O from bonding to C or H. The density is an input. So fast a quench leaves far more dangling bonds than a real film has, and the composition may really crystallise or unmix.", "cell": "Number 3 of 6. One cell's values scatter about the glass's.", "atoms_in_the_cell": {"C": 17, "O": 8, "Si": 75}, "structure": {"method": "A learned potential's quench, last relaxed in r²SCAN+rVV10 by our DFT code.", "cubic_cell_side_angstrom": 11.822, "positions_angstrom": {"C": [[6.63, 7.73, 7.04], [1.55, 4.39, 10.78], [3.82, 8.46, 6.24], [6.76, 5.06, 8.95], [2.92, 4.6, 1.75], [1.52, 6.43, 5.78], [4.84, 8.51, 9.53], [4.39, 5.75, 11.02], [5.77, 4.0, 3.32], [2.24, 0.82, 5.12], [10.12, 4.59, 4.21], [4.15, 5.93, 7.76], [4.14, 3.28, 9.29], [1.66, 4.0, 7.75], [11.28, 3.12, 9.1], [4.18, 3.33, 6.09], [5.68, 10.62, 7.49]], "O": [[3.42, 2.56, 3.52], [1.95, 6.7, 0.66], [4.15, 5.91, 4.89], [4.38, 2.28, 1.22], [2.36, 7.19, 9.69], [6.26, 3.5, 11.27], [6.37, 5.06, 6.01], [1.6, 3.66, 5.0]], "Si": [[9.05, 10.17, 8.48], [4.93, 1.59, 8.98], [8.81, 1.45, 4.21], [10.27, 6.99, 7.02], [10.7, 11.06, 7.04], [3.94, 6.85, 9.48], [0.37, 0.86, 4.76], [10.22, 1.39, 6.19], [2.72, 5.38, 11.79], [0.81, 6.89, 3.96], [4.91, 0.13, 10.74], [3.55, 4.12, 7.73], [7.69, 6.51, 9.75], [6.86, 8.35, 5.21], [7.2, 0.34, 11.6], [6.2, 10.81, 1.64], [10.66, 2.29, 10.72], [1.08, 8.09, 9.12], [0.97, 4.66, 6.16], [10.35, 5.53, 0.95], [11.1, 6.68, 9.26], [8.63, 3.98, 1.31], [2.58, 2.84, 10.3], [2.84, 2.58, 5.03], [7.81, 2.76, 11.25], [6.36, 8.09, 10.77], [9.58, 6.85, 11.04], [8.02, 9.33, 2.12], [4.22, 3.42, 2.39], [4.06, 9.71, 1.04], [9.87, 3.15, 3.1], [2.2, 9.38, 5.9], [1.35, 3.62, 1.98], [4.55, 0.14, 7.15], [1.09, 9.23, 3.83], [1.05, 2.28, 8.58], [10.45, 4.82, 6.01], [5.4, 4.37, 10.18], [7.36, 11.33, 7.4], [10.35, 6.19, 3.31], [5.5, 6.6, 0.62], [2.23, 10.61, 2.25], [7.36, 10.7, 5.11], [5.21, 8.89, 7.63], [9.18, 10.91, 10.77], [0.82, 11.78, 8.19], [4.26, 7.81, 2.38], [3.82, 9.87, 10.5], [5.74, 0.11, 3.7], [4.64, 8.95, 4.56], [9.14, 10.96, 3.58], [8.01, 3.57, 8.93], [1.41, 10.32, 9.94], [8.5, 8.89, 11.66], [2.41, 11.55, 6.6], [2.41, 6.4, 2.26], [6.87, 5.28, 2.25], [5.57, 2.04, 6.13], [3.37, 6.68, 6.17], [3.46, 11.43, 4.07], [0.68, 7.84, 6.79], [6.57, 2.28, 4.03], [0.58, 4.68, 9.21], [0.09, 1.92, 2.75], [8.01, 7.25, 3.4], [6.98, 1.79, 7.94], [6.04, 5.92, 7.39], [0.09, 3.93, 0.11], [5.13, 4.59, 5.02], [11.18, 10.55, 4.73], [1.15, 0.54, 1.11], [8.29, 7.93, 7.95], [11.52, 11.8, 11.09], [3.35, 1.44, 0.2], [10.01, 3.25, 7.71]]}}, "density": {"method": "It's an input.", "g_per_cm3": 2.45}, "pressure": {"method": "The static pressure at that density, in r²SCAN+rVV10 by our DFT code.", "known_error": "It was within 1.5 GPa of VASP's in 19 films. It depends on the quench, and isn't a prediction of a deposited film's stress.", "gpa": -2.4}, "thermal_conductivity": {"method": "Calculated by the harmonic theory of Allen and Feldman, in r²SCAN+rVV10 without spin, by our plane-wave PAW DFT code. That relaxed the cell's atoms again at its volume, to 0.003 eV/Å, and found its force constants by perturbation theory, at 500 eV and the k-point (¼, ¼, ¼). They were interpolated to 4×4×4 wavevectors. The long-ranged forces of the Born charges are left out in this cell, where the filled and empty levels at that k-point, which may be a defect's, lie within 0.5 eV, and the levels there are smeared by 0.05 eV. A mode's diffusivity sums its couplings to the others by the heat flux, and we gave that sum's delta function a Gaussian's standard deviation of 1.2 meV, which is four spacings of the lower half of the modes. The modes have Bose–Einstein statistics, and the structure is frozen at every temperature. Anharmonicity, the long free paths of sound waves, any electrons' heat and a film's interfaces are left out.", "known_error": "It failed its check, and can read far too low. For 17 films of silicon nitride, silicon and carbon at room temperature, it gave a median 0.7 of the measured value, and 0.4 to 1.0 for eight in ten. It told them apart no better than one constant does. Hydrogenated silicon came out at a third of the measured value, and a bulk diamond-like carbon at under a tenth. Three carbon films read 0.8 to 1.5 at room temperature, and 0.4 to 0.9 at 100 K.", "cautions": ["Some of these results are doubtful; see the notes after them."], "at_300_k_w_per_m_k": 0.773, "along_x_y_and_z_at_300_k_w_per_m_k": [0.717, 0.804, 0.797], "by_temperature_w_per_m_k": {"100 K": 0.428, "150 K": 0.586, "200 K": 0.68, "250 K": 0.737, "300 K": 0.773, "400 K": 0.814, "500 K": 0.835, "600 K": 0.847}, "notes_on_the_results": {"cautions": ["In this cell, halving or doubling the Gaussian changes the value at 100 K by 18%."]}}, "run_times": ["r²SCAN+rVV10 relaxation, perturbation theory and Allen–Feldman sums in our DFT code (100 atoms): 595 s on 16 vCPUs (AMD EPYC)."]}